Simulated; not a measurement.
{"formula": "LiGa(SeO3)2", "space_group": "I-42d", "property": "electronic permittivity and Born charges", "method": {"name": "HSE06 perturbation theory, with the ions held, on the structure from r²SCAN", "program": "dft", "known_error": "In our tests of HSE06 on 19 crystals without moments, the electronic permittivity was typically 2% from the measured one, and at worst 35% too low."}, "notes": ["The indices and the reflectance, at normal incidence, hold well below the gap and above the vibrations, and the polarisability is by Clausius and Mossotti's relation. A single permittivity is a mean over directions, and the single index and the reflectance follow from the mean electronic permittivity. The principal indices are listed lowest first, and the birefringence is their spread.", "Tensors have x along a and y in the plane of a and b, and a Born tensor is that of the atom at its site's listed position, with a row for each direction of the field. An element's sites are numbered in the structure's order.", "The structure's stability wasn't tested in HSE06.", "The remaining notes are on the crystal's structure and ground state.", "The gap in r²SCAN is typically 20 to 30% too narrow, by our tests."], "values": {"electronic_permittivity": 3.01, "refractive_index": 1.74, "principal_refractive_indices": [1.715, 1.715, 1.777], "birefringence": 0.061, "reflectance_below_the_gap": 0.072, "electronic_polarisability_Å3_per_formula_unit": 13.2, "electronic_permittivity_tensor": [[2.94, 0, 0], [0, 2.94, 0], [0, 0, 3.16]], "born_charges_e": [{"site": "Li", "mean": 1.07, "tensor": [[1.27, 0, 0], [0, 0.9, -0.2], [0, 0.08, 1.04]]}, {"site": "Ga", "mean": 3.68, "tensor": [[3.54, 0, 0], [0, 3.67, -0.91], [0, 0.78, 3.84]]}, {"site": "Se", "mean": 2.7, "tensor": [[3.5, 0.06, 0.36], [0.02, 1.54, -0.31], [-0.3, -0.12, 3.05]]}, {"site": "O1", "mean": -1.69, "tensor": [[-1.54, 0.18, 0.64], [-0.03, -0.97, -0.05], [0.39, -0.42, -2.56]]}, {"site": "O2", "mean": -1.72, "tensor": [[-2.92, 0.78, 0.17], [0.18, -1.03, -0.1], [0.32, -0.17, -1.21]]}, {"site": "O3", "mean": -1.67, "tensor": [[-1.96, 0.68, -0.73], [0.24, -1.31, 0.21], [-0.89, 0.42, -1.73]]}]}, "structure": {"cell": {"a": 10.565, "c": 9.878}, "sites": [["Li", "8d", 0.0645, 0.25, 0.125], ["Ga", "8d", 0.788, 0.25, 0.125], ["Se", "16e", 0.0536, 0.7254, 0.841], ["O", "16e", 0.0726, 0.7061, 0.253], ["O", "16e", 0.0825, 0.2046, 0.7906], ["O", "16e", 0.1596, 0.6827, 0.4978]], "relaxed_in": "r²SCAN", "starting_structure": "a measured one from the Crystallography Open Database"}, "ground_state": {"method": "r²SCAN", "program": "dft", "energy_above_hull_meV_per_atom": 0, "magnetic_order": "none"}, "run_times": {"this_property": ["HSE06 single point (40 atoms, 4 k-points): 51 s on 16 vCPUs (Intel Xeon).", "HSE06 DFPT permittivity and Born charges with their ground state (40 atoms, 4 k-points, further k-points of its own for the field's response): 2.3 min on 16 vCPUs (Intel Xeon).", "Together these used 50 vCPU-minutes."]}}